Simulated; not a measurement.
{"formula": "Cs2PuBr4", "space_group": "I4/mmm", "property": "relaxed structure and formation energy", "method": {"name": "r²SCAN+U (U = 1 eV on Pu)", "program": "dft", "known_error": "On 18 oxides and halides of Np and Pu in our tests, each left out of the fit of its elements' energies, it missed measured formation enthalpies by 0.04 eV per atom on average, but, partly against estimated enthalpies, it put some halides 0.05 to 0.27 too low."}, "notes": ["A learned potential took the relaxation's first steps, and DFT finished it. No distortion of lower symmetry was looked for, except any that an order of spins or orbitals brings, so the crystal may be unstable against one.", "The values with spin–orbit coupling rest on a further run, with no atom moved and the spins started along c. All the others leave it out.", "The hull is built from a list of measured and predicted phases of these elements, in the same method. Most of those were relaxed by a learned potential and then loosely by DFT, which in a few left the potential's cell as it was.", "The energies of the metals with a U, and of O₂, F₂ and Cl₂, each have a shift that is fitted to measured formation enthalpies.", "The density takes Pu's mass number as 244.", "A label such as Br1 counts that element's sites, in the structure's order.", "The formation energy is relative to bcc Cs, Pu's fitted energy and solid Br₂.", "Our list of phases has no other structure of this formula, so none was compared.", "In our tests, r²SCAN+U put plutonium's dihalides, Pu₂Cl₅ and Pu₂Br₅ 40 to 110 meV per atom below mixtures of the metal and the trihalide. That is doubtful, since a study of the phase diagram of Pu and PuCl₃ found no lower chloride (Los Alamos report LADC-5728).", "The moments on plutonium are the spins alone, without the orbital moment, which opposes the spin and is usually as large or larger. The real moments on plutonium, and their order, may be quite different, or they may vanish. With five 5f electrons plutonium's real moment is about 1 μB at most, and with six it is zero, so a larger spin here doesn't mean a larger real moment.", "Plutonium has no stable isotope, so this crystal is radioactive.", "The formation energy isn't corrected for spin–orbit coupling.", "In our tests on NpO₂ and PuO₂, the gap in r²SCAN+U was 0.9 to 1.4 eV too narrow (against the measured gaps in McCleskey et al., J. Appl. Phys. 113, 013515, 2013).", "With spin–orbit coupling a gap in r²SCAN+U is usually too narrow, so it needn't be nearer the real one than the gap without.", "r²SCAN+U can choose the wrong magnetic order, or give one to a crystal that really has none."], "caution": "Some of these results are doubtful; see the notes after them.", "structure": {"cell": {"a": 5.91, "c": 18.163}, "sites": [["Cs", "4e", 0, 0, 0.3611], ["Pu", "2a", 0, 0, 0], ["Br", "4c", 0, 0.5, 0], ["Br", "4e", 0, 0, 0.1649]], "relaxed_in": "r²SCAN+U (U = 1 eV on Pu)", "before_relaxation": {"source": "a calculated one from the Alexandria database", "space_group": "I4/mmm", "cell": {"a": 5.858, "c": 18.307}, "sites": [["Cs", "4e", 0, 0, 0.3592], ["Pu", "2a", 0, 0, 0], ["Br", "4c", 0, 0.5, 0], ["Br", "4e", 0, 0, 0.1632]]}}, "values": {"formation_energy_eV_per_atom": -1.976, "energy_above_hull_meV_per_atom": 6, "band_gap_eV": 0.3, "gap_is_direct": true, "least_direct_gap_eV": 0.3, "density_g_per_cm3": 4.34, "volume_Å3_per_atom": 45.31, "magnetic_order": "ferromagnetic", "kind_of_order_is_decided_in_this_method": false, "net_moment_μB_per_formula_unit": 6.0, "band_gap_with_spin_orbit_eV": 0.0, "dimensions_of_bonding": 3, "is_polar": false, "nearest_neighbours_Å": {"Pu–Br": 2.95, "Cs–Br": 3.56}, "neighbours": {"Cs": "9 Br (1 at 3.56, 4 at 3.88 and 4 at 4.21 Å)", "Pu": "6 Br (4 at 2.95 and 2 at 3.00 Å) [PuBr₆ octahedron]", "Br1": "2 Pu at 2.95 Å (180° apart) and 4 Cs at 3.88 Å", "Br2": "1 Pu at 3.00 Å and 5 Cs (1 at 3.56 and 4 at 4.21 Å)"}, "lowest_mixture_of_other_formulas": [{"formula": "Cs3PuBr6", "space_group": "P2_1/c", "share_of_atoms": 0.952, "formation_energy_eV_per_atom": -2.081, "structure_is_by_analogy": true}, {"formula": "Pu", "share_of_atoms": 0.048}], "energy_above_that_mixture_meV_per_atom": 6}, "notes_on_the_results": {"notes": ["Through its 6 Br, Pu shares corners with 4 Pu (Pu–Br–Pu 180°). That count leaves out Cs.", "The lowest calculated mixture of competing phases rests on the fitted energy of Pu, with which that metal's compounds can be off by 1 eV for each of its atoms. Alloys and other metal-rich compounds of Pu are left out in r²SCAN+U, and one of them might lower the mixture.", "The magnetic order is undecided, since the lowest states are too close to rank with confidence.", "An order of the f orbitals shifts atoms by up to 0.07 Å, which is averaged out in the structure that is given.", "Occupations of the f shells' natural orbitals, out of 1 for each spin, with U = 1 eV on Pu: Pu, majority 1.00 × 2, 0.99 × 2, 0.98, 0.97, 0.03 and minority 0.02 × 3, 0.01 × 3, 0.00. These 5f orbitals are found without spin–orbit coupling, which would mix them, so the real states are combinations of them.", "The electrons with a U may settle in several states, and this is the lowest that a search found in this cell. The orbitals with a U have less symmetry than the starting structure, and the atoms were free to follow.", "The band gap is direct, at Γ. Both edges of the gap belong to the majority spin.", "With spin–orbit coupling any gap is at most 0.05 eV."]}, "run_times": {"relaxation_and_ground_state": ["The learned potential PET-OMat, first guess at the structure, which DFT may not use (7 atoms): 8 s on 4 vCPUs (Intel Xeon).", "r²SCAN+U single point, 10 runs (7 atoms, spin-polarised): from 23 s (20 k-points, light settings) to 2.4 min (32 k-points) on 4 vCPUs (Intel Xeon), summing to 9.2 min.", "r²SCAN+U single point, 8 runs (spin-polarised): from 6 s (14 atoms, 36 k-points, light settings) to 70 s (7 atoms, 160 k-points) on 16 vCPUs, summing to 4.0 min.", "r²SCAN+U search for the lowest filling of the orbitals, 3 runs (7 atoms, 9 k-points, spin-polarised, light settings): 29 to 51 s each on 4 vCPUs (Intel Xeon), summing to 2.1 min.", "r²SCAN+U relaxation (7 atoms, 75 k-points, spin-polarised, 11 steps): 14 min on 4 vCPUs (Intel Xeon).", "r²SCAN+U relaxation, 5 runs (spin-polarised): from 50 s (7 atoms, 64 k-points, 3 steps) to 2.0 min (7 atoms, 128 k-points, 3 steps) on 16 vCPUs, summing to 7.0 min.", "r²SCAN+U single point with band energies, 2 runs (7 atoms, 160 k-points, spin-polarised): 44 s (bands at 23 k-points) and 59 s (bands at 149 k-points) on 16 vCPUs (Intel Xeon).", "r²SCAN+U single point with band energies (7 atoms, 36 k-points, bands at 17 k-points, spin-polarised): 78 s on 4 vCPUs (Intel Xeon).", "r²SCAN+U+SOC single point with band energies, 2 runs (7 atoms, 36 k-points): 2.3 min (bands at 17 k-points) and 6.2 min (with a search for the band edges over many further k-points) on 16 vCPUs (Intel Xeon).", "Together these used 7.5 vCPU-hours."]}}